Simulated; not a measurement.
{"formula": "Y10FeCd3", "space_group": "P6_3/mmc", "property": "electric field gradients and quadrupole couplings", "method": {"name": "r²SCAN", "program": "dft", "known_error": "In our tests on 74 crystals, none a known magnet or with a U, 83 quadrupole couplings lay typically 10% from the measured ones, but small ones can be far off, and in four salts with nearly degenerate d orbitals Fe's Mössbauer splittings were mostly 1.6 to 3 times too large."}, "notes": ["The gradients are for atoms at rest. Vzz is the tensor's principal value of largest size. A site's number counts its element's sites in the structure's order.", "The gradients are those of the magnetic state, whose order, uneven filling of the orbitals or slight distortion can give a site a gradient or an asymmetry that the structure's symmetry forbids. Where it makes a site's atoms differ, the largest is given.", "The remaining notes are on the crystal's structure and ground state.", "r²SCAN puts the magnetic metals Cr, Fe and Co too low in energy beside many of their compounds, so one that has been made can seem unstable, most of all where that element is among its competing phases.", "r²SCAN can give a metal moments that are too large, or that the real one lacks, and can choose the wrong order."], "caution": "Some of these results are doubtful; see the notes after them.", "structure": {"cell": {"a": 9.626, "c": 9.847}, "sites": [["Y", "2a", 0, 0, 0], ["Y", "6h", 0.5409, 0.0818, 0.25], ["Y", "12k", 0.2107, 0.4214, 0.0632], ["Fe", "2c", "1/3", "2/3", 0.25], ["Cd", "6h", 0.8866, 0.7732, 0.25]], "relaxed_in": "r²SCAN", "starting_structure": "a calculated one from the Materials Cloud three-dimensional crystals database, as copied in the data set Massive Atomic Diversity"}, "values": {"sites": {"Y1": {"Vzz_1e21_V_per_m2": -5.48, "asymmetry": 0.0}, "Y2": {"Vzz_1e21_V_per_m2": 0.4, "asymmetry": 0.92}, "Y3": {"Vzz_1e21_V_per_m2": -4.54, "asymmetry": 0.05}, "Fe": {"Vzz_1e21_V_per_m2": 2.42, "asymmetry": 0.0}, "Cd": {"Vzz_1e21_V_per_m2": -4.61, "asymmetry": 0.59, "Vzz_axis": "along c"}}}, "ground_state": {"method": "r²SCAN", "program": "dft", "energy_above_hull_meV_per_atom": 15, "magnetic_order": "antiferromagnetic"}, "notes_on_the_results": {"notes": ["At Y1, Y2, Y3 and Fe, a coarser mesh of k-points may change the gradient by up to a quarter, or by 0.04 × 10²¹ V/m² where it is small.", "Where the asymmetry is near 1, Vzz's sign and axis say little."]}, "run_times": {"this_property": ["r²SCAN single point with electric field gradients, 2 runs (28 atoms, spin-polarised): 3.0 min (5×5×5 k-mesh) and 5.5 min (162 k-points) on 16 vCPUs (AMD EPYC)."]}}